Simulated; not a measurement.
{"formula": "Ba2LaAl2P4", "space_group": "C2/m", "property": "electric field gradients and quadrupole couplings", "method": {"name": "r²SCAN+rVV10", "program": "dft", "known_error": "In our tests on 74 crystals, 83 quadrupole couplings of various elements lay typically 10% from the measured ones, and within 25% four times in five, though small ones can be far off."}, "notes": ["The gradients are for atoms at rest. Vzz is the tensor's principal value of largest size. A coupling is the size of eQVzz/h, for the isotope's tabulated quadrupole moment Q (Stone, IAEA, INDC(NDS)-0833, 2021). A site's number counts its element's sites in the structure's order."], "caution": "Some of these results are doubtful; see the notes after them.", "structure": {"cell": {"a": 15.54, "b": 4.15, "c": 7.604, "beta": 110.48}, "sites": [["Ba", "4i", 0.1283, 0, 0.5495], ["La", "2a", 0, 0, 0], ["Al", "4i", 0.3237, 0, 0.0168], ["P", "4i", 0.2109, 0, 0.1724], ["P", "4i", 0.4701, 0, 0.2496]], "relaxed_in": "r²SCAN+rVV10", "starting_structure": "a calculated one from the Alexandria database"}, "values": {"sites": {"Ba": {"Vzz_1e21_V_per_m2": -2.04, "asymmetry": 0.72, "isotope": "137Ba", "quadrupole_coupling_size_MHz": 11.7, "highest_NQR_line_MHz": 6.31}, "La": {"Vzz_1e21_V_per_m2": 15.1, "asymmetry": 0.07, "isotope": "139La", "quadrupole_coupling_size_MHz": 75.0, "highest_NQR_line_MHz": 16.1}, "Al": {"Vzz_1e21_V_per_m2": -1.63, "asymmetry": 0.17, "Vzz_axis": "towards a neighbouring P", "isotope": "27Al", "quadrupole_coupling_size_MHz": 5.77, "highest_NQR_line_MHz": 1.72}, "P1": {"Vzz_1e21_V_per_m2": -3.38, "asymmetry": 0.87}, "P2": {"Vzz_1e21_V_per_m2": 5.02, "asymmetry": 0.07}}}, "ground_state": {"method": "r²SCAN+rVV10", "program": "dft", "energy_above_hull_meV_per_atom": 73, "magnetic_order": "none"}, "notes_on_the_results": {"notes": ["By Löwdin's projections, Al's p orbital along the axis of Vzz holds 0.65 electrons, and the two across it 0.60 each on average. These counts move charge from anions to cations, so they compare only between sites with like neighbours, and to about 0.03 electron. In our tests an imbalance of under 0.2 electron followed the gradient poorly.", "At Ba, La, P1 and P2, a coarser mesh of k-points may change the gradient by up to a quarter, or by 0.04 × 10²¹ V/m² where it is small.", "Where the asymmetry is near 1, Vzz's sign and axis say little."]}, "run_times": {"this_property": ["r²SCAN+rVV10 single point with electric field gradients, 2 runs (9 atoms): 18 s (972 k-points) and 29 s (1,760 k-points) on 16 vCPUs (AMD EPYC).", "r²SCAN+rVV10 single point (9 atoms, 432 k-points): 15 s on 16 vCPUs (AMD EPYC).", "Together these used 17 vCPU-minutes."]}}